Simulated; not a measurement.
{"formula": "ZnMo2O7", "space_group": "P2_1", "property": "elastic stiffness", "method": {"name": "r²SCAN, from the stresses under strains of about 1% with the atoms relaxed, at 0 K", "program": "dft", "known_error": "In our tests of r²SCAN on semiconductors and insulators without moments, the bulk modulus was typically 6% from the measured one (167 crystals), and the shear modulus 4%, mostly too high (57)."}, "notes": ["The constants are the independent ones, in Voigt's notation, with x along a and y in the plane of a and b.", "The first three moduli are a polycrystal's, as Hill's means of Reuss's and Voigt's bounds, and they give the sound speeds and the Debye temperature. The hydrostatic bulk modulus is a single crystal's, in the limit of zero pressure. The minimum conductivity is Cahill's estimate of what vibrations alone would carry in the same solid fully disordered, at high temperature, and isn't the crystal's.", "An elastically stable crystal can still have unstable vibrations.", "The remaining notes are on the crystal's structure and ground state.", "In a wide-gap oxide of Ti, V, Nb, Ta, Mo or W, the gap in r²SCAN is typically 0 to 15% below the measured edge of absorption, by our tests."], "caution": "Some of these results are doubtful; see the notes after them.", "values": {"bulk_modulus_GPa": 7.0, "shear_modulus_GPa": 9.3, "young_modulus_GPa": 19.4, "poisson_ratio": 0.04, "elastically_stable": true, "elastic_constants_GPa": {"C11": 30.0, "C12": -5.3, "C13": 0.4, "C22": 10.9, "C23": 3.5, "C33": 39.1, "C44": 5.7, "C55": 12.9, "C66": 7.4, "C15": -3.1, "C25": 1.5, "C35": -5.7, "C46": -0.9}, "density_g_per_cm3": 4.09, "hydrostatic_bulk_modulus_GPa": 5.5, "bulk_modulus_bounds_GPa": [5.5, 8.6], "shear_modulus_bounds_GPa": [8.0, 10.6], "universal_anisotropy_index": 2.2, "bulk_over_shear_modulus": 0.76, "young_moduli_along_x_y_z_GPa": [27.0, 9.5, 34.9], "linear_compressibilities_along_x_y_z_per_TPa": [53.6, 112, 16.0], "longitudinal_sound_speed_km_per_s": 2.18, "transverse_sound_speed_km_per_s": 1.51, "mean_sound_speed_km_per_s": 1.64, "debye_temperature_K": 198, "minimum_lattice_thermal_conductivity_W_per_m_K": 0.48}, "structure": {"cell": {"a": 5.778, "b": 6.859, "c": 8.021, "beta": 109.59}, "sites": [["Zn", "2a", -0.1157, 0, 0.1164], ["Mo", "2a", 0.0175, 0.5234, 0.289], ["Mo", "2a", 0.5367, 0.4662, 0.714], ["O", "2a", 0.02, 0.4342, 0.0816], ["O", "2a", 0.1997, 0.0982, 0.2811], ["O", "2a", 0.1888, 0.8834, 0.6582], ["O", "2a", 0.1098, 0.2589, 0.7372], ["O", "2a", 0.304, 0.491, 0.4921], ["O", "2a", 0.3637, 0.7299, 0.2418], ["O", "2a", 0.4374, 0.5592, 0.8848]], "relaxed_in": "r²SCAN", "starting_structure": "a calculated one from the Materials Project"}, "ground_state": {"method": "r²SCAN", "program": "dft", "energy_above_hull_meV_per_atom": 70, "magnetic_order": "none"}, "notes_on_the_results": {"notes": ["The crystal is so anisotropic that its polycrystal's bulk modulus, and what follows from that, is only a rough guide.", "The remaining notes are on the crystal's structure and ground state.", "The crystal's relaxation moved far from the starting structure."]}, "run_times": {"this_property": ["r²SCAN relaxation in a fixed cell for the elastic constants, 9 runs (20 atoms, 60 k-points): from 18 s (4 steps) to 57 s (7 steps) on 16 vCPUs (AMD EPYC), summing to 6.0 min."]}}